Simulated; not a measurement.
{"formula": "BaCuScSeS2", "space_group": "Cmcm", "property": "phonon spectrum", "method": {"name": "harmonic phonons by finite displacements in r²SCAN", "program": "The DFT code for the forces and phonopy 4.13 for the interpolation, with our own scripts for the force constants and sums", "known_error": "In our tests of r²SCAN on insulators without moments, the highest optical frequency at Γ, without any longitudinal shift, was typically 1.3% from the measured one (91 crystals) and the entropy at 298 K 1.2% (62), with nine in ten within about 6 and 4%, but one soft polar mode was 30% too low."}, "notes": ["The force constants are from frozen waves at 6 distinct wavevectors, on a superlattice that is at least 7 Å across.", "The LO–TO splitting is from Born charges and ε∞ found by perturbation theory with r²SCAN.", "The optical frequencies at Γ are without the shift of the longitudinal modes.", "The sums over the modes are given whether or not the crystal survives to each temperature, and leave out anharmonicity and thermal expansion.", "An instability between the calculated wavevectors could be missed, as could a weak one to a uniform strain.", "The Debye temperature is that of a Debye spectrum with the same mean frequency, and can lie far from the usual one, which rests on the sound waves.", "The dispersion's lines are in the reciprocal axes of the conventional cell, and run from Γ up to the wave that doubles the primitive cell. A point with * is interpolated, which is least sure for the lowest branches, and can make a real mode imaginary. At ζ = 0 the longitudinal modes have their shift for that direction. On a superlattice under 10 Å across, a low mode with * can be off by half or more, as one was in our test of HfVGe.", "Wavevectors q are in the reciprocal axes of the conventional cell. After ≡ comes the shortest equivalent one.", "The remaining notes are on the crystal's structure and ground state.", "r²SCAN puts Cu's and Ag's filled d levels too high, so such a compound's gap is typically 0.6 to 1.1 eV too narrow, and can close."], "caution": "Some of these results are doubtful; see the notes after them.", "structure": {"cell": {"a": 3.945, "b": 13.688, "c": 10.054}, "sites": [["Ba", "4c", 0, 0.2446, 0.25], ["Cu", "4c", 0, 0.5342, 0.25], ["Sc", "4a", 0, 0, 0], ["Se", "4c", 0, 0.9292, 0.25], ["S", "8f", 0, 0.3768, 0.5571]], "relaxed_in": "r²SCAN", "starting_structure": "a calculated one from the Open Quantum Materials Database"}, "values": {"has_imaginary_modes": null, "highest_frequency_cm-1": 312, "optical_frequencies_at_gamma_cm-1": [49, 57, 63, 73, 82, 90, 91, 97, 104, 113, 114, 114, 133, 140, 171, 172, 172, 180, 182, 182, 188, 190, 195, 210, 233, 238, 247, 263, 272, 278, 280, 280, 310], "highest_longitudinal_frequency_at_gamma_cm-1": 312, "frequencies_at_zone_boundary_cm-1": {"q = (1, 0, 0) ≡ (0, 1, 0)": [2, 54, 58, 63, 68, 68, 74, 82, 86, 90, 91, 92, 101, 113, 114, 138, 139, 169, 173, 175, 178, 185, 186, 188, 192, 195, 210, 238, 244, 246, 273, 274, 278, 288, 290, 312], "q = (0, 0, 1/2)": [22, 22, 40, 40, 64, 64, 85, 85, 93, 93, 96, 96, 112, 112, 132, 132, 142, 142, 172, 172, 184, 184, 184, 184, 193, 193, 229, 229, 262, 262, 270, 270, 280, 280, 311, 311], "q = (1/2, 1/2, 0)": [46, 48, 64, 69, 88, 93, 98, 98, 99, 101, 102, 123, 127, 136, 137, 161, 171, 181, 188, 194, 196, 198, 200, 206, 212, 216, 218, 222, 244, 247, 247, 254, 273, 275, 276, 276], "q = (1/2, 1/2, 1/2)": [47, 47, 67, 67, 92, 92, 96, 96, 101, 101, 123, 123, 134, 134, 140, 140, 175, 175, 190, 190, 200, 200, 210, 210, 211, 211, 223, 223, 235, 235, 257, 257, 274, 274, 276, 276], "q = (1, 0, 1/2) ≡ (0, 1, 1/2)": [48, 48, 67, 67, 74, 74, 75, 75, 89, 89, 91, 91, 96, 96, 131, 131, 146, 146, 173, 173, 182, 182, 187, 187, 193, 193, 226, 226, 262, 262, 269, 269, 283, 283, 302, 302]}, "dispersion_cm-1": {"(ζ, 0, 0)": {"ζ = 0": [0, 0, 0, 49, 57, 63, 73, 86, 91, 91, 97, 104, 113, 114, 114, 133, 140, 171, 171, 180, 182, 182, 188, 189, 195, 209, 233, 238, 247, 263, 272, 278, 280, 280, 292, 310], "ζ = 1/2*": [46, 49, 67, 70, 83, 93, 93, 98, 99, 104, 107, 122, 126, 136, 137, 161, 172, 180, 189, 194, 195, 198, 201, 205, 213, 216, 219, 222, 244, 244, 247, 257, 273, 274, 276, 276], "ζ = 1": [2, 54, 58, 63, 68, 68, 74, 82, 86, 90, 91, 92, 101, 113, 114, 138, 139, 169, 173, 175, 178, 185, 186, 188, 192, 195, 210, 238, 244, 246, 273, 274, 278, 288, 290, 312]}, "(0, ζ, 0)": {"ζ = 0": [0, 0, 0, 49, 57, 63, 73, 82, 91, 91, 97, 104, 113, 114, 126, 133, 164, 171, 171, 172, 180, 182, 182, 188, 190, 195, 209, 235, 238, 247, 263, 278, 280, 280, 310, 311], "ζ = 1/2*": [10, 37, 51, 52, 61, 65, 66, 81, 86, 91, 94, 102, 103, 114, 123, 136, 151, 170, 172, 173, 179, 184, 186, 187, 191, 195, 210, 236, 241, 246, 266, 274, 279, 286, 301, 312], "ζ = 1": [2, 54, 58, 63, 68, 68, 74, 82, 86, 90, 91, 92, 101, 113, 114, 138, 139, 169, 173, 175, 178, 185, 186, 188, 192, 195, 210, 238, 244, 246, 273, 274, 278, 288, 290, 312]}, "(0, 0, ζ)": {"ζ = 0": [0, 0, 0, 54, 57, 63, 73, 82, 91, 91, 97, 104, 113, 114, 117, 136, 140, 171, 171, 172, 180, 182, 182, 188, 190, 195, 232, 233, 247, 263, 272, 273, 280, 280, 310, 312], "ζ = 1/4*": [8, 22, 32, 49, 53, 71, 74, 83, 88, 94, 97, 102, 113, 113, 120, 138, 139, 159, 171, 172, 181, 182, 183, 186, 192, 194, 229, 231, 255, 263, 271, 272, 280, 280, 310, 311], "ζ = 1/2": [22, 22, 40, 40, 64, 64, 85, 85, 93, 93, 96, 96, 112, 112, 132, 132, 142, 142, 172, 172, 184, 184, 184, 184, 193, 193, 229, 229, 262, 262, 270, 270, 280, 280, 311, 311]}}, "density_of_states": {"bin_width_cm-1": 20, "percent_of_modes": [0, 1, 7, 8, 11, 9, 7, 4, 6, 10, 9, 7, 6, 10, 4, 1]}, "mean_frequency_cm-1": 165, "mean_frequency_by_element_cm-1": {"Ba": 82, "Cu": 127, "Sc": 186, "Se": 158, "S": 220}, "debye_temperature_of_the_mean_frequency_K": 317, "widest_gap_cm-1": 0, "zero_point_energy_meV_per_atom": 30.8, "vibrational_free_energy_meV_per_atom": {"50 K": 30, "100 K": 26, "200 K": 6, "298 K": -25, "600 K": -162, "1000 K": -404}, "vibrational_entropy_J_per_K_mol_atoms": {"50 K": 4.1, "100 K": 12.2, "200 K": 25.5, "298 K": 34.6, "600 K": 51.4, "1000 K": 64.0}, "isochoric_heat_capacity_J_per_K_mol_atoms": {"50 K": 7.6, "100 K": 15.8, "200 K": 21.8, "298 K": 23.4, "600 K": 24.6, "1000 K": 24.8}, "isochoric_specific_heat_at_298_K_J_per_g_K": 0.362, "mean_on_site_force_constant_N_per_m": {"Ba": 67, "Cu": 74, "Sc": 102, "Se": 130, "S": 98}, "rms_displacement_along_one_axis_at_298_K_Å": null, "rms_displacement_along_one_axis_at_0_K_Å": null, "rms_displacement_by_axis_at_298_K_Å": null}, "ground_state": {"method": "r²SCAN", "program": "dft", "energy_above_hull_meV_per_atom": 27, "magnetic_order": "none"}, "notes_on_the_results": {"notes": ["The mode of 2 cm⁻¹ at the zone-boundary point q = (1, 0, 0) ≡ (0, 1, 0) is within the calculation's noise of zero, and so might be imaginary.", "The zone's boundary is listed only where a wave doubles the cell. The softest mode there has 31% of its kinetic energy on Ba, 23% on Se, 17% on S, 15% on Sc and 15% on Cu, and moves the atoms mostly along c.", "The spectrum has no gap wider than 6 cm⁻¹.", "A mode at Γ or on the zone's boundary is too soft, beside the calculation's noise, to be sure of its frequency or that it's real, so the displacements are unsettled and may be far off, and the sums at 50 to 200 K are less sure than the rest."]}, "run_times": {"this_property": ["r²SCAN single point (12 atoms, 192 k-points): 24 s on 4 vCPUs (AMD EPYC).", "r²SCAN single point, 54 runs: from 16 s (12 atoms, 192 k-points) to 50 s (24 atoms, 96 k-points) on 16 vCPUs (AMD EPYC), summing to 32 min.", "r²SCAN DFPT permittivity and Born charges with their ground state (12 atoms, 96 k-points, further k-points of its own for the field's response): 48 s on 16 vCPUs (AMD EPYC).", "phonopy, phonon spectrum and thermal properties from given force constants (12 atoms): 4 s on 4 vCPUs (AMD EPYC).", "phonopy, phonon density of states from given force constants (12 atoms): 2 s on 4 vCPUs (AMD EPYC).", "phonopy, phonon dispersion from given force constants (12 atoms): 2 s on 4 vCPUs (AMD EPYC).", "Together these used 8.7 vCPU-hours."]}}